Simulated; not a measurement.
{"formula": "Hg2NiPoO6", "space_group": "R-3", "property": "band gap", "method": {"name": "HSE06, without phonons or spin–orbit coupling", "program": "dft", "known_error": "In our tests on 44 magnetic insulators of 3d metals, HSE06 missed the measured gap, mostly an edge of absorption, by 0.7 eV on average, and was usually too wide."}, "notes": ["Whether the gap is direct is judged in the zone of the magnetic cell, which is twice as large as the crystal's primitive cell and folds its bands.", "Spin–orbit coupling, which is left out, may narrow or close this gap.", "In our tests on 27 insulators with polonium, it took 0.7 eV off the gap in the median, and up to 1.5.", "HSE06 can hold up moments and open a false gap in a compound that is really a metal, as many with one d electron or a mixed valence are.", "HSE06 with spin–orbit coupling isn't set up here for magnets.", "The remaining notes are on the crystal's structure and ground state.", "Nearly all the compounds of Po from which the hull is built are copies of like elements' compounds, so a missing competing phase is likelier than usual.", "r²SCAN+U can choose the wrong magnetic order, or give one to a crystal that really has none."], "caution": "The crystal's structure or ground state is in some doubt; see the notes after the results.", "values": {"band_gap_eV": 0.4, "gap_type": "direct", "least_direct_gap_eV": 0.4, "band_gap_with_spin_orbit_eV": null, "sizes_of_the_largest_moments_within_atomic_spheres_μB": {"Ni": 1.69}}, "structure": {"cell": {"a": 5.591, "c": 13.941}, "sites": [["Hg", "6c", 0, 0, 0.2506], ["Ni", "3a", 0, 0, 0], ["Po", "3b", 0, 0, 0.5], ["O", "18f", 0.0019, 0.3967, 0.2508]], "relaxed_in": "r²SCAN+U (U = 2.4 eV on Ni)", "starting_structure": "a guess, made by putting other elements into another crystal's structure, with its cell estimated from like compounds, by learned potentials and a fit to DFT's volumes"}, "ground_state": {"method": "r²SCAN+U", "program": "dft", "energy_above_hull_meV_per_atom": 75, "band_gap_eV": 0.0, "band_gap_with_spin_orbit_eV": 0.0, "magnetic_order": "antiferromagnetic"}, "notes_on_the_results": {"notes": ["The remaining notes are on the crystal's structure and ground state.", "In its magnetic order, a distortion shifts atoms by up to 0.01 Å, which is averaged out in the structure that is given.", "The crystal comes out as a metal with its U, which suits insulators: a U favours moments, and an order of charges or orbitals that would open a gap can be missed."]}, "run_times": {"this_property": ["HSE06 single point with band energies, 4 runs (20 atoms, 64 k-points, spin-polarised): from 1.9 min (bands at 3 k-points) to 5.7 min (bands at 9 k-points) on 16 vCPUs, summing to 18 min.", "PBEsol+U single point, 2 runs (20 atoms, 12 k-points, spin-polarised): 24 to 33 s each on 4 vCPUs (Intel Xeon).", "PBEsol+U search for the lowest filling of the orbitals (20 atoms, 12 k-points, spin-polarised, light settings): 14 s on 4 vCPUs (Intel Xeon).", "Together these used 4.8 vCPU-hours."]}}